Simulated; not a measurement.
{"formula": "CaScAsO", "space_group": "Pmma", "property": "band gap", "method": {"name": "HSE06, without phonons or spin–orbit coupling, but for the values that name the coupling", "program": "dft", "known_error": "In our tests on 27 semiconductors to which it gave under 1 eV, HSE06 missed the measured gap by 0.2 eV on average."}, "notes": ["The change that spin–orbit coupling makes to the gap is from HSE06 made self-consistent with it.", "Coordinates of k are in the reciprocal axes of the conventional cell."], "structure": {"cell": {"a": 6.12, "b": 4.042, "c": 6.67}, "sites": [["Ca", "2e", 0.25, 0, 0.346], ["Sc", "2b", 0, 0.5, 0], ["As", "2e", 0.25, 0, 0.7945], ["O", "2f", 0.25, 0.5, 0.2037]], "relaxed_in": "r²SCAN", "starting_structure": "a calculated one from the Open Quantum Materials Database"}, "values": {"band_gap_eV": 0.47, "gap_type": "indirect", "valence_top_at": "zone-boundary point k = (0, 0, 0.5)", "conduction_bottom_at": "Γ", "least_direct_gap_eV": 0.6, "least_direct_gap_at": "Γ", "band_gap_with_spin_orbit_eV": 0.46, "least_direct_gap_with_spin_orbit_eV": 0.58}, "ground_state": {"method": "r²SCAN", "program": "dft", "energy_above_hull_meV_per_atom": 75, "band_gap_eV": 0.1, "magnetic_order": "none"}, "run_times": {"this_property": ["HSE06 single point with band energies, 4 runs (8 atoms): from 12 s (64 k-points, bands at 1 k-point) to 21 s (108 k-points, bands at 2 k-points) on 16 vCPUs (AMD EPYC), summing to 67 s.", "r²SCAN+SOC single point with band energies (8 atoms, 72 k-points, with a search for the band edges over many further k-points): 10 s on 16 vCPUs (AMD EPYC).", "HSE06+SOC single point (8 atoms, 64 k-points): 70 s on 16 vCPUs (AMD EPYC).", "HSE06+SOC single point with band energies (8 atoms, 64 k-points, bands at 4 k-points): 83 s on 16 vCPUs (AMD EPYC).", "Together these used 61 vCPU-minutes."]}}